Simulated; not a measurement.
{"formula": "Li2MgSiSe4", "space_group": "Pmn2_1", "property": "band gap", "method": {"name": "HSE06, without phonons or spin–orbit coupling, but for the values that name the coupling", "program": "dft", "known_error": "In our tests on 150 semiconductors to which it gave 1 to 4 eV, HSE06 missed the measured gap by 0.3 eV on average, and was up to about 1 eV too narrow in ionic ones."}, "values": {"band_gap_eV": 3.48, "gap_type": "direct", "valence_top_at": "Γ", "conduction_bottom_at": "Γ", "least_direct_gap_eV": 3.48, "band_gap_with_spin_orbit_eV": 3.47}, "structure": {"cell": {"a": 7.969, "b": 7.171, "c": 6.613}, "sites": [["Li", "4b", 0.2445, 0.1715, 0], ["Mg", "2a", 0, 0.3557, 0.495], ["Si", "2a", 0, 0.6724, 1.0002], ["Se", "2a", 0, 0.373, 0.8878], ["Se", "2a", 0, 0.6841, 0.3444], ["Se", "4b", 0.2311, 0.8287, 0.8854]], "relaxed_in": "r²SCAN", "starting_structure": "a calculated one from the Alexandria database"}, "ground_state": {"method": "r²SCAN", "program": "dft", "energy_above_hull_meV_per_atom": 0, "band_gap_eV": 3.0, "magnetic_order": "none"}, "notes_on_the_results": {"notes": ["The gap with spin–orbit coupling is HSE06's, less the 0.01 eV that the coupling takes from the gap in r²SCAN on this structure."]}, "run_times": {"this_property": ["HSE06 single point with band energies (16 atoms, 3×3×3 k-mesh, bands at 10 k-points): 66 s on 16 vCPUs (Intel Xeon).", "r²SCAN+SOC single point with band energies (16 atoms, 36 k-points, with a search for the band edges over many further k-points): 1.8 min on 16 vCPUs (Intel Xeon).", "Together these used 46 vCPU-minutes.", "Of these, the runs added for a study of the band edges with spin–orbit coupling (methods run: r²SCAN+SOC) used 29 vCPU-minutes.", "A calculation may also rest on runs that weren't added for it."]}}